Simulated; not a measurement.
{"formula": "EuHBr", "space_group": "P4/nmm", "property": "Mössbauer parameters", "of": {"nucleus": "151Eu"}, "method": {"name": "r²SCAN", "program": "dft", "known_error": "In our tests its isomer shifts missed 26 measured ones by 1.3 mm/s on average, of a range of 14."}, "notes": ["The parameters are for atoms at rest. Velocities are for the γ ray of 21.54 keV. The coupling is eQVzz, for the ground level's tabulated quadrupole moment Q of +903 mb (Stone, IAEA, INDC(NDS)-0833, 2021).", "The isomer shift is against EuF₃, from the density at the nucleus by a straight line that is fitted to the measured shifts of 26 sites. It spreads the shifts of Eu(II) about half as widely again as they are measured. For Eu(III) it has held only in oxides and a fluoride. Beside Cl and Br, r²SCAN left that ion partly divalent, and its shift 4 mm/s too low. We haven't compared this nucleus's calculated couplings with measured ones.", "Spin–orbit coupling is left out, which can move the gradients at and beside Eu. In our tests it moved some heavy elements' by next to nothing, and Bi's in Bi₂Se₃ by over half.", "The gradients are those of the magnetic state, whose order, uneven filling of the orbitals or slight distortion can give a site a gradient or an asymmetry that the structure's symmetry forbids.", "The remaining notes are on the crystal's structure and ground state.", "r²SCAN can make the volume of a compound of divalent Eu 5% too small.", "r²SCAN puts europium's filled 4f states too high, so the real gap may be much wider than r²SCAN's.", "r²SCAN can choose the wrong magnetic order, or give one to a crystal that really has none."], "structure": {"origin_choice": 2, "cell": {"a": 4.138, "c": 7.271}, "sites": [["Eu", "2c", 0.25, 0.25, 0.1841], ["H", "2a", 0.75, 0.25, 0], ["Br", "2c", 0.25, 0.25, 0.6541]], "relaxed_in": "r²SCAN", "starting_structure": "a calculated one from the Open Quantum Materials Database"}, "values": {"sites": {"Eu": {"isomer_shift_mm_per_s": -13.0, "quadrupole_coupling_mm_per_s": 6.3, "Vzz_1e21_V_per_m2": 5.01, "asymmetry": 0, "Vzz_axis": "along c (towards a neighbouring Br)"}}}, "ground_state": {"method": "r²SCAN", "program": "dft", "energy_above_hull_meV_per_atom": 0, "magnetic_order": "ferromagnetic"}, "notes_on_the_results": {"notes": ["No hyperfine field is given, since in our tests at Eu and Gd its contact part was 3 to 8 times the whole measured field."]}, "run_times": {"this_property": ["r²SCAN single point with electric field gradients (6 atoms, 512 k-points, spin-polarised): 34 s on 4 vCPUs (AMD EPYC)."]}}